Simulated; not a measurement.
{"formula": "BaAu3", "space_group": "Pmmm", "property": "Bader charges", "method": {"name": "r²SCAN, with Bader's analysis of the density", "program": "our DFT code", "known_error": "In our tests on over 100 crystals, our DFT code's and VASP's mean charges of an element differed by 0.01 e in the median, and by about 0.3 e at most, in perchlorates, where our DFT code's match a calculation with all the electrons."}, "notes": ["A Bader charge is not an oxidation state: in a salt it's usually smaller, and in an alloy it also counts how the atoms share the space.", "Our own script averages the atoms' charges, and gives any maximum of the density on a bond between two like atoms of a non-metal or metalloid to those atoms.", "Electrons between the atoms, as in an electride, count as an atom's unless the density has a maximum there.", "The values leave out spin–orbit coupling."], "values": {"mean_charges_e": {"Ba": 1.42, "Au": -0.47}, "mean_basin_volumes_Å3": {"Ba": 26.3, "Au": 28.4}}, "structure": {"cell": {"a": 4.28, "b": 4.833, "c": 5.39}, "sites": [["Ba", "1a", 0, 0, 0], ["Au", "1d", 0.5, 0, 0.5], ["Au", "2t", 0.5, 0.5, 0.2477]], "relaxed_in": "r²SCAN", "starting_structure": "a calculated one from the Alexandria database"}, "ground_state": {"method": "r²SCAN", "program": "our DFT code", "energy_above_hull_meV_per_atom": 40, "magnetic_order": "none"}, "notes_on_the_results": {"notes": ["The remaining notes are on the crystal's structure and ground state.", "Another structure of this formula, one from Alexandria in space group Pnma, lies 10 meV per atom below the crystal."]}, "run_times": {"this_property": ["Our DFT code, r²SCAN single point with Bader charges (4 atoms, 1,944 k-points): 57 s on 4 vCPUs (Intel Xeon)."]}}